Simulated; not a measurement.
{"property": "how strain changes a hop's barrier", "host": "quartz-type GeO2", "formula": "GeO2", "defect": "an interstitial Zr", "symbol": "Zr_i", "method": "Plane-wave PAW DFT, in a supercell of 126 sites with one k-point away from Γ, Gaussian smearing of 0.01 eV and no symmetry, at 0 K and without vibrations, dispersion or spin–orbit coupling. The starts are the lowest form and the highest saddle of the lowest path for long-range travel that a search with elastic bands had found in r²SCAN, without strain and with an older build. r²SCAN relaxed the atoms to 0.005 eV/Å without strain, and to 0.01 at each strain of the series. The saddle, to twice those forces, came from a minimum-mode search that tested its curvature and order once but not its ends, and was mostly followed by relaxations across that mode and our own Newton steps along it. HSE06 and PBEsol each moved the atoms again, without strain. Each method has its own lattice and elastic constants, and its cutoff's middle is 570 eV in r²SCAN, 510 eV in HSE06 and 510 eV in PBEsol. Each relaxed cell was searched for lower electronic states. A strained one starts from the unstrained structure and magnetic order, so another form may come lower under strain. Dipoles come from the stress less the perfect supercell's, averaged over the defect's own symmetry. Charged formation energies have Kumagai and Oba's correction, with r²SCAN's static permittivity and its slope in the strain. Their dipoles take the band edge's own slope, in place of the program's estimated offset. A barrier is a plain difference of energies.", "known_error": "This kind missed its check against measurements. The main methods missed five measured migration volumes, all small, by 93% of their mean size on average. Only one was in a host with a gap, germanium, where r²SCAN has the right sign but over twice the size. No saddle's anisotropy was checked. A migration volume can depend on the supercell's size, mostly in oxides and Ge. In r²SCAN a larger supercell changed 13 of 77 migration volumes by over 10% and 0.5 Å³, with a median of 19% among those. Ten of them were among the 32 in oxides, and two among the five in Ge.", "definitions": "Strain and stress are positive in tension. The conventional cell's a lies along x and its b in the plane of x and y, and tensors are listed as xx, yy, zz, yz, xz and xy. The elastic dipole is minus the formation energy's slope in the strain, with the atoms' chemical potentials fixed. The relaxation volume is that energy's slope in the pressure, where 1 Å³ is 6.24 meV/GPa. It's the crystal's change of volume at a fixed number of sites. An atom's listed neighbours are only its nearest, and may leave out bonds that are over about a tenth longer. A charged defect's values depend on where its electrons go, and have the Fermi level tied to the valence band's top unless they name the conduction band. Where a strain splits either edge, dipoles and slopes take its mean. The barrier is the saddle's energy over the lowest form's, which needn't lie beside it, and leaves out the defect's formation. The migration dipole is the saddle's less the mean over the lowest form's orientations, and a positive migration volume means that pressure raises the barrier. Under biaxial strain the crystal is a film on the named plane with a free face, and under uniaxial stress a bar along the named direction with free sides, both by linear elasticity. Slopes are for the printed orientation under each equivalent plane or direction. The series takes at each sign the one that lowers the energy most, as if the defect could turn, and does so for the form and the saddle separately, so it gives the easiest copy of this hop, which needn't be enough for long-range travel. The barrier's slopes hold only while a strain splits the lowest form's orientations by less than kT.", "notes": ["The search for this path had a higher r²SCAN barrier in a larger supercell, so the barrier here, and any rate from it, probably depends on the cell's size.", "Another saddle on the path lay within 0.15 eV of this one, and could become the highest under strain.", "Another form lay within 0.15 eV of the lowest, and could fall below it under strain.", "This charge needn't be the stable one at a given Fermi level.", "Without strain, one such path runs only along one line, or any equivalent one, and the search found none as low that spreads further.", "In r²SCAN the correction for the charge's images gives -4 Å³ of the relaxation volume of the lowest form, which is less sure for that.", "In r²SCAN the correction for the charge's images gives -4 Å³ of the relaxation volume of the saddle, which is less sure for that."], "host_crystal": {"space_group": "P3_121", "a_b_c_Å": {"r²SCAN": [4.987, 4.987, 5.675], "HSE06": [5.066, 5.066, 5.698], "PBEsol": [4.989, 4.989, 5.691]}, "volume_per_atom_Å3": {"r²SCAN": 13.58, "HSE06": 14.07, "PBEsol": 13.63}, "bulk_modulus_GPa": {"r²SCAN": 40, "HSE06": 37, "PBEsol": 36}, "elastic_constants_in_r²SCAN_GPa": {"C11": 62, "C12": 24, "C13": 25, "C33": 111, "C44": 34, "C66": 19}, "band_gap_eV": {"r²SCAN": 4.22, "HSE06": 5.51, "PBEsol": 3.38}, "gap_under_pressure_meV_per_GPa": {"r²SCAN": 41.7, "HSE06": 56.0, "PBEsol": 31.1}}, "lowest_form": {"charge": 4, "net_spin_μB": 0, "structure_in_r²SCAN": {"point_group_within_0.1_Å": "1", "in_words": "One Zr lies between the sites, with 2 O at 1.90 to 1.94 Å and 4 O at 2.18 to 2.45 Å. One Ge lies between the sites, with 4 O at 1.69 to 1.83 Å. One Ge lies between the sites, with 3 O at 1.72 to 1.74 Å and 1 O at 1.89 Å. A site of Ge, which in the perfect crystal has 4 neighbours at a mean 1.75 Å, is empty, with 1 O at 1.48 Å, 2 O at 1.80 to 1.86 Å and 1 O at 2.04 Å from its middle. A site of Ge, which in the perfect crystal has 4 neighbours at a mean 1.75 Å, is empty, with 4 O at 1.76 to 1.89 Å from its middle. The host's other largest moves are O by 0.45 Å, O by 0.40 Å, O by 0.39 Å and O by 0.35 Å.", "nearest_atoms_Å": ["Ge -0.69 0.47 2.21", "Ge 2.02 -0.70 -1.64", "Zr -0.81 0.48 -1.02", "O 0.49 -1.55 -1.41", "O 2.92 -0.78 -0.22", "O -1.90 1.68 2.07", "O -1.45 -0.98 2.73", "O 0.13 0.53 0.68", "O 1.15 0.80 -2.11", "O -2.37 -0.40 -0.37", "O 3.23 -0.99 -2.99", "O 0.75 0.69 3.43", "O -1.91 2.33 -1.40", "O -1.39 -0.73 -2.99"]}, "Bader_charges_and_volumes_in_r²SCAN": "Zr +2.68 e and 11.3 Å³; Ge +2.53 e and 8.0 Å³; Ge +2.51 e and 7.9 Å³; the perfect host's Ge +2.56 e and 7.6 Å³; the perfect host's O -1.28 e and 16.6 Å³", "elastic_dipole_eV": {"r²SCAN": [-0.9, -5.5, 5.0, 0.4, -0.6, 0.3], "HSE06": [-3.3, -7.1, 2.0, 0.1, 0.0, 0.6], "PBEsol": [-0.3, -4.7, 5.2, 0.2, -0.4, 0.5]}, "relaxation_volume_Å3": {"r²SCAN": -7.2, "HSE06": -16.5, "PBEsol": -5.5}, "relaxation_volume_with_the_Fermi_level_at_the_conduction_band_Å3": {"r²SCAN": 19.5, "HSE06": 19.4, "PBEsol": 14.5}}, "saddle": {"charge": 4, "net_spin_μB": 0, "structure_in_r²SCAN": {"point_group_within_0.1_Å": "1", "in_words": "One Zr lies between the sites, with 1 O at 1.87 Å, 3 O at 2.11 to 2.14 Å and 1 O at 2.48 Å. One O has 2 Ge at 1.81 to 1.86 Å and 1 Zr at 2.14 Å, and lies 0.51 Å from a site of O, which in the perfect crystal has 2 neighbours at a mean 1.75 Å. One Ge lies between the sites, with 4 O at 1.69 to 1.88 Å. A site of Ge, which in the perfect crystal has 4 neighbours at a mean 1.75 Å, is empty, with 4 O at 1.84 to 2.00 Å from its middle. The host's other largest moves are O by 0.66 Å, O by 0.59 Å, Ge by 0.54 Å and O by 0.51 Å.", "nearest_atoms_Å": ["O -0.42 0.04 -0.82", "Zr -0.82 -1.75 0.29", "Ge 0.58 1.42 -0.24", "O 0.00 2.13 1.18", "O 2.19 0.86 -0.07", "O 0.24 -1.22 1.74", "Ge -2.19 0.17 -1.40", "O 0.09 2.67 -1.55", "O -0.43 -3.82 0.25", "O -2.44 -2.66 1.30", "O -2.29 -1.57 -1.70", "O -2.24 1.36 -2.60", "O 0.36 -3.03 -2.06"]}, "Bader_charges_and_volumes_in_r²SCAN": "Zr +2.68 e and 11.7 Å³; O -1.31 e and 13.2 Å³; Ge +2.54 e and 7.9 Å³", "elastic_dipole_eV": {"r²SCAN": [-3.9, 1.9, 2.0, -3.6, -1.1, 1.6], "HSE06": [-3.9, 0.0, -0.7, -2.4, -1.9, 1.1], "PBEsol": [-3.6, 1.8, 2.1, -3.2, -1.1, 1.9]}, "relaxation_volume_Å3": {"r²SCAN": -2.1, "HSE06": -7.3, "PBEsol": -1.8}, "relaxation_volume_with_the_Fermi_level_at_the_conduction_band_Å3": {"r²SCAN": 24.6, "HSE06": 28.6, "PBEsol": 18.1}}, "hop": {"largest_moves_between_its_ends": "Zr by (-1.6, 0.3, 0.7) Å", "barrier_eV": {"r²SCAN": 0.92, "HSE06": 0.85, "PBEsol": 0.92}, "migration_dipole_eV": {"r²SCAN": [-1.0, 4.8, -3.2, -3.6, -1.1, 1.6], "HSE06": [1.1, 5.0, -2.8, -2.4, -1.9, 1.1], "PBEsol": [-1.3, 4.1, -3.2, -3.2, -1.1, 1.9]}, "migration_volume_Å3": {"r²SCAN": 4.2, "HSE06": 8.3, "PBEsol": 2.9}, "slopes_of_the_barrier": {"meV_per_%_of_biaxial_strain": {"(0 0 1)": {"r²SCAN": -53, "HSE06": -74, "PBEsol": -43}}, "meV_per_%_of_strain_under_uniaxial_stress": {"[1 0 0]": {"r²SCAN": 21, "HSE06": -1, "PBEsol": 22}, "[1 1 0]": {"r²SCAN": -56, "HSE06": -51, "PBEsol": -54}, "[0 1 0]": {"r²SCAN": -19, "HSE06": -31, "PBEsol": -10}}}, "classical_rates_with_an_assumed_prefactor_of_1e13_per_s": {"at_400_°C": {"log10_of_hops_per_s": {"r²SCAN": 6.1, "HSE06": 6.6, "PBEsol": 6.1}, "factor_at_1_GPa_of_pressure": {"r²SCAN": 0.63, "HSE06": 0.41, "PBEsol": 0.73}, "range_of_the_methods_in_decades": 0.5}}}, "agreement_of_the_methods": "Each of the defect's volumes and slopes has 3 methods. Of the 9 that aren't close to zero, they differ on the sign of 1 (the uniaxial slope for the barrier on [1 0 0]), and their range is a median 65% of the largest size.", "series_in_r²SCAN": {"hydrostatic_pressure": {"volume_change_%": [-1.5, 0.0, 1.5], "pressure_GPa": [0.62, 0.0, -0.58], "lowest_form": {"mean_distance_from_Zr_to_its_2_nearest_O_Å": [1.917, 1.916, 1.916]}, "saddle": {"mean_distance_from_Zr_to_its_1_nearest_O_Å": [1.877, 1.874, 1.872]}, "barrier_eV": [0.93, 0.916, 0.899]}, "biaxial_strain_on_(0 0 1)": {"strain_%": [-2.0, -1.0, 0.0, 1.0, 2.0], "stress_GPa": [-1.6, -0.77, 0.0, 0.72, 1.4], "volume_change_per_unit_strain": 1.54, "lowest_form": {"mean_distance_from_Zr_to_its_2_nearest_O_Å": [1.917, 1.917, 1.916, 1.916, 1.916]}, "saddle": {"mean_distance_from_Zr_to_its_1_nearest_O_Å": [1.884, 1.878, 1.874, 1.871, 1.87]}, "barrier_eV": [1.012, 0.966, 0.916, 0.86, 0.798]}, "uniaxial_stress_along_[1 0 0]_unless_another_is_named": {"strain_%": [-1.0, 0.0, 1.0], "stress_GPa": [-0.51, 0.0, 0.51], "volume_change_per_unit_strain": 0.52, "lowest_form": {"direction": ["[0 1 0]", null, "[1 0 0]"], "mean_distance_from_Zr_to_its_2_nearest_O_Å": [1.918, 1.916, 1.918]}, "saddle": {"direction": ["[1 0 0]", null, "[1 1 0]"], "mean_distance_from_Zr_to_its_1_nearest_O_Å": [1.875, 1.874, 1.874]}, "barrier_eV": [0.91, 0.916, 0.888]}}, "run_times": ["r²SCAN relaxation and search for lower states of the perfect supercell, in the DFT code (126 atoms): 163 s on 8 vCPUs (AMD EPYC).", "r²SCAN relaxation and search for lower states, in the DFT code (127 atoms): 216 s on 8 vCPUs (AMD EPYC 9755).", "r²SCAN relaxations and searches for lower states under strain of the perfect supercell, in the DFT code, 5 runs (126 atoms): 282 to 510 s each on 8 vCPUs (AMD EPYC).", "r²SCAN relaxations and searches for lower states under strain, in the DFT code (127 atoms): 1,399 s on 8 vCPUs (AMD EPYC 9755).", "r²SCAN saddle search and search for lower states, in the DFT code (127 atoms): 779 s on 8 vCPUs (AMD EPYC 9755).", "r²SCAN saddle searches and searches for lower states under strain, in the DFT code (127 atoms): 1,846 s on 8 vCPUs (AMD EPYC 9755).", "HSE06 relaxation and search for lower states of the perfect supercell, in the DFT code (126 atoms): 28 s on one H200.", "HSE06 relaxation and search for lower states, in the DFT code (127 atoms): 26 s on one H100.", "HSE06 saddle search and search for lower states, in the DFT code (127 atoms): 34 s on one H100.", "PBEsol relaxation and search for lower states of the perfect supercell, in the DFT code (126 atoms): 83 s on 8 vCPUs (AMD EPYC).", "PBEsol relaxation and search for lower states, in the DFT code (127 atoms): 98 s on 8 vCPUs (AMD EPYC 9755).", "PBEsol saddle search and search for lower states, in the DFT code (127 atoms): 114 s on 8 vCPUs (AMD EPYC 9755)."]}